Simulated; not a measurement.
{"formula": "Sn4Se3S", "space_group": "Pmn2_1", "property": "band gap", "method": {"name": "HSE06, without phonons or spin–orbit coupling, but for the values that name the coupling", "program": "dft", "known_error": "In our tests on 27 semiconductors to which it gave under 1 eV, HSE06 missed the measured gap by 0.2 eV on average."}, "notes": ["HSE06's band edges were sought on its k-mesh, at points where the ground state's bands lie at or near their edges, and where its own levels pointed to a narrower gap. So a place that symmetry doesn't fix is usually taken from those bands, and is only rough.", "The change that spin–orbit coupling makes to the gap is from HSE06 made self-consistent with it.", "In our tests on 16 gaps under 4 eV, HSE06 with the coupling was 0.2 eV narrower than measured on average, and it can be 1 eV narrower in an ionic crystal.", "Coordinates of k are in the reciprocal axes of the conventional cell."], "caution": "The crystal's structure or ground state is in some doubt; see the notes after the results.", "structure": {"cell": {"a": 11.904, "b": 6.055, "c": 6.002}, "sites": [["Sn", "2a", 0, 0.2354, 0], ["Sn", "2a", 0, 0.7714, 0.4816], ["Sn", "4b", 0.2455, 0.7644, 0.0001], ["Se", "2a", 0, 0.2334, 0.5262], ["Se", "4b", 0.2495, 0.7683, 0.5235], ["S", "2a", 0, 0.7989, 0.0332]], "relaxed_in": "r²SCAN+rVV10", "starting_structure": "a calculated one from the Alexandria database"}, "values": {"band_gap_eV": 0.64, "gap_type": "direct", "valence_top_at": "near k = (0.18, 0.5, 0.43)", "conduction_bottom_at": "near k = (0.18, 0.5, 0.43)", "least_direct_gap_eV": 0.64, "band_gap_with_spin_orbit_eV": 0.55, "least_direct_gap_with_spin_orbit_eV": 0.55}, "measured": ["Measured on Sn4Se3S (alloy, Pnma): band gap 0.99 eV (77 K).", "Measured on Sn4Se3S (alloy, Pnma): band gap 0.94 eV (300 K)."], "ground_state": {"method": "r²SCAN+rVV10", "program": "dft", "energy_above_hull_meV_per_atom": 56, "band_gap_eV": 0.49, "band_gap_with_spin_orbit_eV": 0.4, "magnetic_order": "none"}, "notes_on_the_results": {"notes": ["The remaining notes are on the crystal's structure and ground state.", "Another structure of this formula, one from OQMD in space group Pm, lies 53 meV per atom below the crystal."]}, "run_times": {"this_property": ["HSE06 single point with band energies (16 atoms, 75 k-points, bands at 8 k-points): 73 s on 32 vCPUs (Intel Xeon).", "HSE06 single point with band energies (16 atoms, 8 k-points, bands at 2 k-points): 43 s on 16 vCPUs (Intel Xeon).", "HSE06+SOC single point with band energies (16 atoms, 8 k-points, bands at 2 k-points): 3.4 min on 32 vCPUs (Intel Xeon).", "Together these used 2.6 vCPU-hours."]}}